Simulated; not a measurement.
{"material": "amorphous SiO₂/largely crystalline HfO₂ with an oxide layer of 50% Ga and 50% Zr", "family": "dipole layers between amorphous silica and largely crystalline hafnia", "design": {"dopant": "Zr", "codopant": "Ga", "share": 50}, "added_cations_1e14_per_cm2": {"Ga": 3.63, "Zr": 3.63}, "method": "Learned potentials made this structure. NEP89 quenched the two films, and PET-MAD relaxed them, and then, with every mass set to 25 u, melted the middle of the stack at 5000 K, held it at 3200 K for 4.5 ps, cooled it to 1400 K in 9 ps and then to 100 K, and relaxed it. r²SCAN at 500 eV (PAW, Γ point, dipole correction) then relaxed it for up to 12 steps, towards 0.12 eV/Å. Atoms tagged 0 stayed where the potentials put them, and those tagged 2 moved as one body. The undoped stacks' and crystalline oxides' values were calculated beforehand in the DFT code, with the same PAW files. A threshold shift is the vacuum step of a blank, which is the same stack with a layer of HfO₂, less this stack's.", "check_against_measurements": "This method missed its check: for six elements, differences between mean shifts were 0.32 V off, where 0.25 was allowed and predicting no change gives 0.44. That supports a large change's direction, and not its size. The other quantities are unchecked. No measured shift was compared for Ga. No measured shift was compared for Zr.", "limits": "There is no silicon channel, gate metal or fixed charge, and the layer was put at the interface by hand. The potentials have no explicit long-range electrostatics. PET-MAD's energies favour large dipoles more than r²SCAN's do, so it probably exaggerates differences between layers. The slab's free faces can set its gap. The melt's height is fixed by an assumed volume for each oxide, which the added thickness mostly repeats.", "note": "This is one small glass. Its step scatters from glass to glass by 0.6 to 1.2 V, depending on the layer, so only the mean of many is a prediction. A state's shares are as the DFT code divides it among the atoms, and another division would give other shares.", "zero_of_the_shifts": "The blank only adds HfO₂ to HfO₂, which should shift nothing, yet its vacuum step lies 0.26 ± 0.05 V from that of the stack with no layer, for an unknown cause. So the zero of these shifts is unsure by about that much, and those from the blank were mostly more negative than the measured ones.", "threshold_shift_of_all_cells_V": {"mean": 0.006, "standard_error": 0.062, "cells": 125, "mean_from_the_stack_with_no_layer": 0.278}, "r2SCAN": {"vacuum_step_hafnia_less_silica_eV": -2.249, "slab_gap_eV": 3.725, "highest_filled_state_shares": {"O": 0.96, "Si": 0.02, "Hf": 0.0, "Ga": 0.01, "Zr": 0.01}, "lowest_empty_state_shares": {"O": 0.4, "Si": 0.0, "Hf": 0.53, "Ga": 0.04, "Zr": 0.02}, "threshold_shift_V": 0.7, "largest_force_left_eV_per_angstrom": 0.079, "dopants": {"Ga": {"effective_coordination_number": 4.27, "oxygen_bond_angstrom": 1.895, "share_of_its_oxygens_on_Si": 0.22, "share_of_its_oxygens_on_Hf": 0.78}, "Zr": {"effective_coordination_number": 5.31, "oxygen_bond_angstrom": 2.088, "share_of_its_oxygens_on_Si": 0.37, "share_of_its_oxygens_on_Hf": 0.68}}, "Si_O_Si_bridges": 40, "oxygens_on_one_Si": 16, "O_O_bonds": 0}, "structure_from_the_learned_potentials": {"cell_angstrom": [10.5, 10.5, 29.0], "elements": "O O Si O O O O O O O Si O O O Si Si O O Si Si O O Si Si O O Si O Si Si O Si Si Si Si Si O Si Si O Si O Si O O O O O Si O O O O O O Si O O O O O O O Si O O Si O O O O O Hf O O Hf O O O O O Hf Hf Hf O Hf O O O O Hf O O O Hf O O Hf Hf O O O O O O O Hf O O O Hf Hf Hf O O O O O O O O Hf O O O Hf Hf Hf O Hf O Hf O O Hf O O O O Hf Hf Hf O O O O O O O O Ga Zr Ga O Zr O Ga O Ga Zr O O O O O Zr", "tags": "0101110100101101000010010111110001110000000001010000111101111101111110002112122122111122222122111122112112122111211221212211211212222112112212211111111111111111111111", "positions_angstrom": [[8.918, 8.432, 8.404], [3.085, 0.936, 11.7], [9.775, 1.052, 7.17], [8.074, 10.209, 10.087], [0.457, 9.752, 9.902], [5.672, 0.425, 11.017], [4.837, 8.443, 8.002], [7.696, 6.042, 13.977], [6.283, 1.078, 8.618], [0.777, 1.049, 6.583], [6.193, 6.591, 14.062], [5.702, 6.305, 5.573], [8.366, 1.382, 14.854], [5.021, 6.524, 10.023], [7.134, 6.383, 6.446], [7.798, 10.381, 14.506], [3.78, 4.45, 5.318], [2.109, 9.531, 5.458], [1.842, 8.138, 6.299], [5.511, 2.351, 7.972], [6.008, 8.085, 14.615], [2.535, 3.349, 7.272], [4.111, 5.93, 5.969], [8.131, 3.791, 10.508], [6.579, 3.515, 7.749], [9.917, 7.504, 13.566], [0.627, 0.909, 9.872], [4.378, 4.331, 11.477], [9.785, 8.88, 12.704], [9.357, 9.209, 9.82], [4.159, 5.885, 7.593], [8.142, 3.76, 7.471], [2.794, 3.078, 8.841], [7.819, 2.55, 15.831], [2.751, 4.443, 11.488], [9.26, 6.285, 14.378], [8.94, 2.442, 6.871], [2.239, 0.499, 6.156], [9.228, 8.556, 6.813], [8.087, 7.658, 6.044], [5.133, 6.892, 8.436], [8.111, 5.044, 6.446], [3.501, 2.99, 6.008], [4.367, 2.756, 9.041], [4.866, 2.257, 6.498], [0.243, 1.45, 11.333], [2.849, 6.98, 5.65], [6.908, 4.827, 10.86], [3.508, 9.333, 8.331], [3.264, 0.193, 7.437], [6.653, 6.576, 7.988], [2.259, 8.384, 7.868], [9.414, 8.336, 11.2], [2.461, 5.72, 12.523], [1.842, 3.324, 12.234], [4.168, 10.352, 11.22], [0.204, 7.961, 6.356], [2.394, 4.303, 9.873], [7.547, 2.272, 10.593], [5.493, 6.309, 12.639], [4.251, 9.246, 12.4], [9.112, 3.376, 16.306], [8.663, 4.085, 8.982], [6.94, 0.851, 10.104], [3.572, 9.684, 9.872], [10.191, 4.939, 14.16], [5.489, 5.486, 11.209], [1.87, 1.775, 9.265], [6.642, 3.484, 15.266], [9.102, 10.183, 6.561], [2.8, 1.732, 5.225], [9.939, 0.973, 8.79], [10.327, 7.969, 23.348], [0.02, 7.384, 18.107], [1.466, 10.261, 19.948], [6.827, 2.721, 23.351], [1.669, 5.118, 20.05], [1.58, 4.014, 23.722], [3.327, 1.246, 21.961], [0.588, 2.502, 14.204], [10.326, 9.22, 21.765], [3.327, 2.72, 23.349], [1.496, 1.063, 12.872], [6.711, 6.247, 19.171], [3.303, 7.673, 17.872], [0.461, 3.851, 15.954], [8.577, 1.575, 23.775], [3.327, 6.496, 21.963], [6.828, 6.496, 21.962], [8.576, 9.264, 23.723], [8.578, 5.383, 22.25], [8.602, 10.365, 20.184], [10.328, 6.498, 21.959], [1.576, 1.573, 23.773], [8.706, 8.077, 17.105], [6.486, 4.593, 18.038], [9.269, 6.603, 15.949], [0.072, 3.537, 19.609], [3.327, 7.97, 23.35], [5.077, 1.574, 23.774], [2.011, 2.633, 19.641], [6.739, 7.258, 17.318], [10.327, 1.247, 21.962], [5.256, 2.586, 19.368], [5.341, 7.822, 19.568], [5.078, 6.824, 23.775], [4.881, 7.799, 16.566], [6.826, 9.219, 21.766], [10.326, 3.971, 21.768], [6.224, 0.172, 14.233], [6.789, 9.187, 19.792], [10.458, 8.813, 19.629], [6.828, 7.968, 23.35], [4.92, 9.73, 16.52], [3.534, 4.844, 17.914], [5.073, 4.014, 23.723], [8.574, 4.016, 23.725], [0.37, 4.555, 17.953], [6.827, 1.246, 21.963], [5.046, 10.364, 20.039], [8.58, 6.823, 23.775], [5.077, 0.133, 22.25], [3.47, 7.82, 14.994], [1.733, 7.752, 19.839], [3.327, 3.97, 21.765], [3.625, 3.891, 19.643], [8.659, 0.975, 18.445], [1.576, 0.134, 22.247], [5.182, 5.199, 20.199], [5.077, 5.384, 22.25], [5.076, 9.264, 23.723], [8.576, 0.135, 22.25], [6.827, 3.969, 21.767], [0.618, 9.777, 12.975], [3.303, 9.006, 19.545], [1.575, 9.264, 23.721], [3.239, 0.17, 18.228], [8.208, 5.201, 20.088], [3.327, 9.218, 21.765], [10.327, 2.72, 23.351], [1.696, 6.245, 18.222], [1.576, 5.384, 22.25], [1.576, 6.823, 23.775], [10.487, 1.778, 18.536], [8.239, 7.826, 19.313], [3.498, 3.95, 15.009], [3.04, 0.72, 14.431], [4.501, 2.196, 16.676], [1.63, 5.678, 15.982], [5.181, 5.875, 15.265], [6.918, 3.568, 19.8], [5.204, 4.118, 16.468], [0.055, 3.661, 12.773], [8.506, 2.64, 19.659], [4.526, 9.701, 14.271], [7.219, 1.888, 17.225], [1.746, 1.24, 18.422], [8.508, 9.775, 13.189], [3.05, 2.19, 15.489], [5.221, 0.845, 17.984], [1.675, 2.309, 16.696], [9.301, 4.042, 11.572], [6.95, 10.226, 18.16], [8.212, 9.407, 15.746], [9.779, 9.779, 17.966], [2.956, 5.908, 14.472]]}, "structure_after_r2SCAN": {"cell_angstrom": [10.5, 10.5, 29.0], "elements": "O O Si O O O O O O O Si O O O Si Si O O Si Si O O Si Si O O Si O Si Si O Si Si Si Si Si O Si Si O Si O Si O O O O O Si O O O O O O Si O O O O O O O Si O O Si O O O O O Hf O O Hf O O O O O Hf Hf Hf O Hf O O O O Hf O O O Hf O O Hf Hf O O O O O O O Hf O O O Hf Hf Hf O O O O O O O O Hf O O O Hf Hf Hf O Hf O Hf O O Hf O O O O Hf Hf Hf O O O O O O O O Ga Zr Ga O Zr O Ga O Ga Zr O O O O O Zr", "tags": "0101110100101101000010010111110001110000000001010000111101111101111110002112122122111122222122111122112112122111211221212211211212222112112212211111111111111111111111", "positions_angstrom": [[8.918, 8.432, 8.404], [3.049, 0.674, 11.794], [9.775, 1.052, 7.17], [8.078, 10.172, 10.131], [0.419, 9.758, 9.979], [5.666, 0.356, 11.028], [4.837, 8.443, 8.002], [7.752, 5.47, 13.856], [6.283, 1.078, 8.618], [0.777, 1.049, 6.583], [6.304, 6.121, 14.027], [5.702, 6.305, 5.573], [8.471, 0.817, 14.549], [5.04, 6.505, 10.02], [7.134, 6.383, 6.446], [7.819, 9.812, 14.41], [3.78, 4.45, 5.318], [2.109, 9.531, 5.458], [1.842, 8.138, 6.299], [5.511, 2.351, 7.972], [6.157, 7.573, 14.691], [2.535, 3.349, 7.272], [4.111, 5.93, 5.969], [8.147, 3.728, 10.487], [6.579, 3.515, 7.749], [9.932, 6.833, 13.152], [0.615, 0.904, 9.893], [4.403, 4.253, 11.363], [9.714, 8.313, 12.541], [9.339, 9.166, 9.807], [4.159, 5.885, 7.593], [8.142, 3.76, 7.471], [2.794, 3.078, 8.841], [7.94, 1.949, 15.585], [2.78, 4.451, 11.395], [9.353, 5.677, 14.096], [8.94, 2.442, 6.871], [2.239, 0.499, 6.156], [9.228, 8.556, 6.813], [8.087, 7.658, 6.044], [5.133, 6.892, 8.436], [8.111, 5.044, 6.446], [3.501, 2.99, 6.008], [4.367, 2.756, 9.041], [4.866, 2.257, 6.498], [0.288, 1.358, 11.44], [2.849, 6.98, 5.65], [6.947, 4.778, 10.822], [3.508, 9.333, 8.331], [3.264, 0.193, 7.437], [6.653, 6.576, 7.988], [2.259, 8.384, 7.868], [9.398, 8.057, 10.978], [2.581, 5.726, 12.434], [1.97, 3.319, 12.172], [4.206, 10.194, 11.248], [0.204, 7.961, 6.356], [2.386, 4.349, 9.796], [7.531, 2.221, 10.593], [5.545, 6.124, 12.615], [4.343, 8.996, 12.334], [9.237, 2.721, 16.131], [8.663, 4.085, 8.982], [6.922, 0.809, 10.103], [3.567, 9.636, 9.876], [10.25, 4.312, 13.982], [5.515, 5.407, 11.137], [1.86, 1.79, 9.333], [6.79, 2.932, 15.042], [9.102, 10.183, 6.561], [2.8, 1.732, 5.225], [9.939, 0.973, 8.79], [10.438, 7.27, 23.132], [0.099, 6.747, 17.912], [1.556, 9.611, 19.81], [6.938, 2.023, 23.134], [1.787, 4.496, 19.843], [1.691, 3.316, 23.506], [3.438, 0.547, 21.744], [0.819, 1.985, 14.064], [10.436, 8.522, 21.548], [3.438, 2.021, 23.132], [1.487, 0.429, 12.946], [6.979, 5.529, 18.916], [3.297, 7.139, 17.705], [0.542, 3.343, 15.739], [8.688, 0.877, 23.558], [3.438, 5.798, 21.746], [6.939, 5.797, 21.746], [8.686, 8.566, 23.506], [8.688, 4.685, 22.033], [8.709, 9.686, 19.962], [10.439, 5.8, 21.742], [1.687, 0.875, 23.556], [8.875, 7.464, 16.872], [6.664, 3.862, 17.853], [9.516, 6.129, 15.626], [0.088, 2.954, 19.379], [3.438, 7.272, 23.133], [5.188, 0.875, 23.558], [2.084, 2.059, 19.42], [7.046, 6.472, 17.04], [10.437, 0.549, 21.746], [5.286, 1.915, 19.18], [5.556, 7.116, 18.962], [5.189, 6.125, 23.558], [5.073, 7.156, 16.627], [6.937, 8.521, 21.55], [10.437, 3.272, 21.552], [6.236, -0.36, 14.291], [6.886, 8.516, 19.567], [10.513, 8.165, 19.441], [6.939, 7.27, 23.133], [5.005, 9.08, 16.518], [3.705, 4.281, 17.708], [5.184, 3.316, 23.507], [8.684, 3.317, 23.508], [0.436, 3.984, 17.751], [6.938, 0.548, 21.746], [5.106, 9.613, 19.836], [8.69, 6.125, 23.558], [5.188, -0.565, 22.033], [3.632, 7.272, 14.973], [1.783, 7.12, 19.674], [3.438, 3.272, 21.548], [3.693, 3.3, 19.423], [8.764, 0.323, 18.191], [1.687, -0.564, 22.031], [5.359, 4.536, 19.979], [5.188, 4.686, 22.034], [5.187, 8.566, 23.506], [8.686, -0.564, 22.033], [6.938, 3.27, 21.55], [0.501, 9.235, 12.917], [3.264, 8.478, 19.328], [1.686, 8.566, 23.504], [3.276, -0.341, 18.04], [8.468, 4.499, 19.885], [3.438, 8.52, 21.549], [10.438, 2.021, 23.134], [1.787, 5.668, 18.036], [1.687, 4.686, 22.034], [1.687, 6.125, 23.558], [10.572, 1.178, 18.341], [8.382, 7.182, 19.126], [3.664, 3.412, 14.802], [3.012, 0.065, 14.421], [4.623, 1.591, 16.423], [1.747, 5.136, 15.814], [5.295, 5.326, 15.155], [6.944, 2.848, 19.594], [5.338, 3.509, 16.236], [0.179, 3.112, 12.458], [8.54, 1.944, 19.43], [4.576, 9.084, 14.262], [7.32, 1.212, 16.93], [1.842, 0.777, 18.104], [8.382, 9.058, 13.1], [3.142, 1.684, 15.255], [5.301, 0.237, 17.76], [1.813, 1.848, 16.508], [9.354, 3.885, 11.516], [7.035, 9.643, 18.019], [8.338, 8.945, 15.681], [9.931, 9.159, 17.775], [3.091, 5.428, 14.34]]}, "run_times": ["melt and quench of 2 cells with the learned potential PET-MAD, 64 runs (166 atoms): 2,154 to 4,766 s each on 4 vCPUs (AMD EPYC, Intel Xeon).", "r²SCAN relaxation, 128 runs (166 atoms): 99 to 749 s each on 16 vCPUs (AMD EPYC, Intel Xeon).", "HSE06 single point, 4 runs (166 atoms): 464 to 892 s each on 16 vCPUs (AMD EPYC, Intel Xeon)."]}